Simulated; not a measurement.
{"material": "P3₂21 SiO₂(10-10) on Fdd2 PdF₄(100)", "family": "junctions of semiconductors and insulators", "design": {"substrate": "PdF4", "film": "SiO2", "fit": 1}, "method": "One abrupt interface between two stoichiometric slabs in vacuum, at 0 K, with the film strained to the substrate. Indices are on the axes of each space group's standard setting. Each crystal was relaxed beforehand in r²SCAN+rVV10 in VASP. The learned potential PET-MAD ranked its faces and endings, and with D3 chose the arrangement, and but for magnetic metals and some other magnets set the film's thinning and inner displacements and each slab's far face, which DFT holds as they are. r²SCAN+rVV10 in our DFT code (PAW, 480 eV, dipole correction) relaxed up to 6 Å on each side of the interface, and the same atoms of each slab alone, for up to three pairs of endings. The values are those of the pair with the highest work of separation less the cost of its two cuts, which is the potential's less what the bare slabs gain in DFT. That pair's bare film is then compared, by its shape, with a table, made once beforehand, of the substrates that this library's calculations relaxed for the same cut of its face. Here the most like of them lies clearly above the lowest in a cell that tiles this one, of those with no more paired anions. So the film is also started from that lowest slab, strained to fit, and relaxed and run in the same way as the search's. It ends 0.74 J/m² lower, so the work of separation, the film's bare levels and the dipole are that film's. The field that carries the film's band edges to the interface in the joined cell is still fitted with the search's own film. Band edges are those of the unstrained bulk crystals in HSE06, plus any spin–orbit shift, lined up by the atoms' potentials in each slab's middle, and followed to the interface along any field there. The spin–orbit shifts of PdF₄ are from r²SCAN in VASP.", "check_against_measurements": {"summary": "The valence offsets were compared with published measurements on 103 pairs, whatever face was measured, and the conduction offsets on 40, many of them derived from measured gaps. They were 0.91 and 0.93 eV off (root mean square). Half of the valence offsets were within 0.38 eV, but 19 missed by over 1 eV, and the worst by 3.9 eV. Sorted afterwards, those with a face that is said to be made neutral by a partly filled plane, or with a warning of a field, did no better than predicting no change, and those with a gap of over 6 eV were about 1.2 eV off. The work and the dipole are unchecked. About a fifth of the library was added after this comparison: most of its magnets, ordered alloys and semimetals, every crystal of over 24 atoms, and those with Pr, Nd or a noble gas.", "properties": {"valence offset": {"bar": "missed, with a mean error in a change of 0.92 eV, against a bar of 0.35 and 1.76 for predicting no change", "least_change_taken_as_resolved": "0.95 eV"}, "conduction offset": {"bar": "missed, with a mean error in a change of 0.70 eV, against a bar of 0.35 and 1.42 for predicting no change", "least_change_taken_as_resolved": "0.95 eV"}}}, "warnings": ["Nothing tests how far the two crystals would react in time, or whether this interface could be grown. Other faces, endings or oxygen contents can give very different values."], "caution": "Some of these results are doubtful; see the notes after them.", "substrate": {"formula": "PdF4", "space_group": "Fdd2", "lattice_lengths_A": [9.1, 9.437, 5.586], "face": "(100)", "cells_in_the_ending": 1, "outer_planes_before_relaxing": "F₂, Pd at 1.2 Å, F₄ at 2.4 Å (the cut goes through a plane of F₄, and leaves it partly filled, with F₂)", "on_the_relaxed_bare_face": "each element's outermost atom lies at a depth of 0.0 Å for F and 1.4 Å for Pd", "hse06_gap_eV": 2.95, "r2scan_rvv10_gap_without_spin_orbit_coupling_eV": 1.27, "spin_orbit_coupling_included": true, "bare_ionisation_energy_eV": null, "bare_electron_affinity_eV": null}, "film": {"formula": "SiO2", "space_group": "P3_221", "lattice_lengths_A": [4.874, 4.874, 5.383], "face": "(10-10)", "cells_in_the_ending": 1, "outer_planes_before_relaxing": "O, SiO at 0.7 Å, SiO at 1.2 Å, O at 1.9 Å", "on_the_relaxed_bare_face": "each element's outermost atom lies at a depth of 0.0 Å for O and 0.7 Å for Si", "note": "The lattice lengths are the unstrained crystal's, and the bare levels the strained film's.", "hse06_gap_eV": 7.86, "r2scan_rvv10_gap_without_spin_orbit_coupling_eV": 6.59, "spin_orbit_coupling_included": false, "bare_ionisation_energy_eV": 9.02, "bare_electron_affinity_eV": 1.15}, "fit": "2 cells of SiO₂(10-10) on 2 of PdF₄(100), with [0001] along [01-1], in 52.7 Å² and 190 atoms; the film is strained by +2.2% and −1.7% in the plane and −0.2% along its normal", "values": {"valence_offset_eV": -0.64, "conduction_offset_eV": 4.28, "work_of_separation_J_per_m2": 1.69, "shortest_distance_across_A": 1.44, "interface_dipole_eV": null, "alignment": "straddling (type I), with the lower conduction edge in PdF₄ and the higher valence edge in PdF₄"}, "standard_errors": {}, "definitions": {"valence_offset_eV": "The film's valence edge less the substrate's.", "conduction_offset_eV": "The film's conduction edge less the substrate's.", "work_of_separation_J_per_m2": "The energy to part the interface into two relaxed slabs, with the film still strained.", "shortest_distance_across_A": "The shortest distance between an atom of the substrate and one of the film.", "interface_dipole_eV": "How far joining raises the film's levels against the substrate's, from where a common vacuum level puts them."}, "search": ["the learned potential PET-MAD, with D3's dispersion, relaxed 32 placings of 2 pairs of endings, and has a work of separation of 2.51 J/m² for this one, against its own bare slabs", "PdF₄ ends, before relaxing and in one cell of its face, in F₂, Pd at 1.2 Å, F₄ at 2.4 Å (the cut goes through a plane of F₄, and leaves it partly filled, with F₂)", "SiO₂ ends, before relaxing and in one cell of its face, in O, SiO at 0.7 Å, SiO at 1.2 Å, O at 1.9 Å", "SiO₂ is chiral, and the search may have laid it in either hand"], "other_endings": null, "bonding": "shortest distance across 1.44 Å (O–F, the film's atom first); contacts within 1.17 times their covalent radii and 0.7 Å of both atoms' shortest: Si–F 3.8 per nm² at 1.57–1.61 Å, O–Pd 1.9 per nm² at 1.93 Å", "structure": {"cell_A": [[5.483, 0.0, 0.0], [-0.208, 9.614, 0.0], [0.0, 0.0, 60.48]], "symbols": "F F Pd F F F F Pd F F F F Pd F F F F Pd F F F F Pd F F F F Pd F F F F Pd F F F F Pd F F F F Pd F F F F Pd F F F F Pd F F F F Pd F F F F Pd F F F F Pd F F F F Pd F F F F Pd F F F F Pd F F F F Pd F F F F Pd F F F F Pd F F O Si O O O Si Si O O O Si O O O Si Si O O O Si O O O Si Si O O O Si O O O Si Si O O O Si O O O Si Si O O O Si O O O Si Si O O O Si O O O Si Si O O O Si O O O Si Si O O O Si O O O Si Si O O O Si O O O Si Si O O", "substrate_atoms": 100, "positions_from_the_learned_potential_A": [[3.43, 1.44, 7.73], [4.72, 3.71, 8.08], [4.27, 2.28, 9.14], [4.05, 0.61, 10.24], [2.72, 3.0, 9.81], [1.33, 0.6, 10.4], [5.39, 3.05, 10.59], [2.7, 0.01, 11.49], [1.34, 4.04, 12.6], [2.75, 1.61, 12.42], [0.02, 1.57, 12.75], [4.07, 4.04, 12.74], [5.44, 0.07, 13.81], [2.62, 3.17, 14.87], [4.08, 0.74, 14.87], [5.4, 3.14, 15.03], [1.3, 0.77, 15.03], [1.28, 2.48, 16.09], [2.76, 1.63, 17.15], [1.35, 3.99, 17.15], [4.09, 3.99, 17.3], [0.02, 1.63, 17.3], [4.02, 2.48, 18.36], [4.04, 0.77, 19.42], [2.66, 3.14, 19.42], [1.34, 0.74, 19.58], [5.36, 3.17, 19.58], [2.7, 0.07, 20.64], [1.34, 4.03, 21.7], [2.77, 1.59, 21.7], [0.03, 1.59, 21.85], [4.08, 4.03, 21.85], [5.44, 0.07, 22.91], [2.62, 3.17, 23.97], [4.08, 0.74, 23.97], [5.4, 3.14, 24.13], [1.3, 0.77, 24.13], [1.26, 2.48, 25.22], [2.65, 1.73, 26.55], [1.37, 4.03, 26.23], [4.16, 3.97, 26.33], [5.4, 1.6, 26.41], [4.12, 2.57, 27.53], [4.17, 1.3, 29.13], [3.14, 3.82, 28.71], [1.49, 1.12, 29.41], [0.16, 3.34, 28.47], [2.89, 0.09, 30.05], [4.73, 4.0, 31.12], [2.25, 5.36, 30.69], [0.58, 6.25, 7.73], [1.88, 8.52, 8.08], [1.43, 7.09, 9.14], [1.21, 5.42, 10.24], [-0.12, 7.81, 9.81], [3.96, 5.4, 10.4], [2.54, 7.85, 10.59], [5.34, 4.82, 11.49], [3.98, 8.85, 12.6], [-0.1, 6.42, 12.42], [2.66, 6.38, 12.75], [1.22, 8.84, 12.74], [2.6, 4.88, 13.81], [5.26, 7.98, 14.87], [1.23, 5.55, 14.87], [2.55, 7.95, 15.03], [3.94, 5.58, 15.03], [3.91, 7.28, 16.09], [-0.09, 6.44, 17.15], [3.99, 8.8, 17.15], [1.24, 8.8, 17.3], [2.66, 6.44, 17.3], [1.17, 7.28, 18.36], [1.2, 5.58, 19.42], [5.29, 7.95, 19.42], [3.97, 5.55, 19.58], [2.52, 7.98, 19.58], [5.34, 4.88, 20.64], [3.97, 8.84, 21.7], [-0.07, 6.39, 21.7], [2.67, 6.39, 21.85], [1.23, 8.84, 21.85], [2.6, 4.88, 22.91], [5.26, 7.98, 23.97], [1.23, 5.55, 23.97], [2.55, 7.95, 24.13], [3.94, 5.58, 24.13], [3.9, 7.31, 25.19], [-0.11, 6.63, 26.41], [4.0, 8.87, 26.15], [1.26, 9.03, 26.18], [2.58, 6.59, 26.44], [1.18, 7.68, 27.43], [0.93, 6.15, 28.72], [-0.1, 8.58, 28.39], [3.75, 6.63, 29.02], [2.63, 8.7, 28.31], [4.73, 5.1, 28.74], [4.51, 8.78, 31.06], [1.65, 8.4, 30.87], [4.18, 6.64, 52.75], [3.59, 2.34, 51.51], [2.09, 6.6, 50.93], [4.14, 3.43, 50.46], [0.95, 4.54, 49.76], [1.53, 6.02, 49.53], [5.25, 3.56, 49.28], [0.31, 6.92, 48.97], [2.76, 6.0, 48.48], [4.53, 4.1, 47.95], [3.37, 5.05, 47.33], [2.17, 4.14, 46.75], [4.02, 5.95, 46.17], [0.9, 6.92, 45.57], [1.6, 3.6, 45.35], [5.19, 5.97, 45.06], [0.37, 4.51, 44.82], [2.81, 3.58, 44.27], [4.53, 6.51, 43.69], [3.44, 2.63, 43.12], [2.14, 6.53, 42.54], [4.07, 3.54, 41.95], [0.96, 4.52, 41.36], [1.54, 6.0, 41.13], [5.24, 3.56, 40.85], [0.32, 6.92, 40.61], [2.76, 5.98, 40.06], [4.58, 4.1, 39.48], [3.39, 5.03, 38.91], [2.19, 4.12, 38.33], [4.02, 5.95, 37.74], [0.9, 6.92, 37.15], [1.6, 3.6, 36.92], [5.19, 5.98, 36.63], [0.37, 4.52, 36.4], [2.79, 3.56, 35.83], [4.53, 6.52, 35.26], [3.41, 2.59, 34.68], [2.09, 6.43, 34.24], [4.01, 3.5, 33.53], [0.93, 4.42, 33.07], [1.45, 5.92, 32.86], [5.25, 3.47, 32.5], [0.2, 6.81, 32.36], [2.8, 5.96, 31.88], [4.28, 1.83, 52.75], [3.49, 7.14, 51.51], [2.19, 1.79, 50.93], [4.03, 8.24, 50.46], [0.85, 9.34, 49.76], [1.63, 1.21, 49.53], [5.14, 8.37, 49.28], [0.41, 2.11, 48.97], [2.86, 1.2, 48.48], [4.43, 8.91, 47.95], [3.48, 0.24, 47.33], [2.07, 8.94, 46.75], [4.12, 1.14, 46.17], [1.01, 2.12, 45.57], [1.49, 8.4, 45.35], [5.29, 1.16, 45.06], [0.26, 9.32, 44.82], [2.71, 8.38, 44.27], [4.64, 1.7, 43.69], [3.34, 7.44, 43.12], [2.24, 1.72, 42.54], [3.96, 8.35, 41.95], [0.85, 9.33, 41.36], [1.65, 1.19, 41.13], [5.14, 8.37, 40.85], [0.42, 2.11, 40.61], [2.86, 1.17, 40.06], [4.48, 8.91, 39.48], [3.49, 0.23, 38.91], [2.08, 8.93, 38.33], [4.12, 1.14, 37.74], [1.01, 2.12, 37.15], [1.49, 8.4, 36.92], [5.3, 1.16, 36.64], [0.26, 9.32, 36.41], [2.71, 8.38, 35.84], [4.63, 1.7, 35.27], [3.29, 7.41, 34.7], [2.23, 1.63, 34.14], [3.82, 8.27, 33.46], [0.72, 9.29, 33.05], [1.62, 1.09, 32.73], [5.1, 8.3, 32.46], [0.4, 2.02, 32.28], [2.89, 1.05, 31.71]], "relaxed_positions_A": [[3.43, 1.44, 7.73], [4.72, 3.71, 8.08], [4.27, 2.28, 9.14], [4.05, 0.61, 10.24], [2.72, 3.0, 9.81], [1.33, 0.6, 10.4], [5.39, 3.05, 10.59], [2.7, 0.01, 11.49], [1.34, 4.04, 12.6], [2.75, 1.61, 12.42], [0.02, 1.57, 12.75], [4.07, 4.04, 12.74], [5.44, 0.07, 13.81], [2.62, 3.17, 14.87], [4.08, 0.74, 14.87], [5.4, 3.14, 15.03], [1.3, 0.77, 15.03], [1.28, 2.48, 16.09], [2.76, 1.63, 17.15], [1.35, 3.99, 17.15], [4.09, 3.99, 17.3], [0.02, 1.63, 17.3], [4.02, 2.48, 18.36], [4.04, 0.77, 19.42], [2.66, 3.14, 19.42], [1.34, 0.74, 19.58], [5.36, 3.17, 19.58], [2.7, 0.07, 20.64], [1.34, 4.03, 21.7], [2.77, 1.59, 21.7], [0.03, 1.59, 21.85], [4.08, 4.03, 21.85], [5.44, 0.07, 22.91], [2.62, 3.17, 23.97], [4.08, 0.74, 23.97], [5.4, 3.14, 24.13], [1.3, 0.77, 24.13], [1.27, 2.48, 25.21], [2.67, 1.74, 26.51], [1.36, 4.02, 26.24], [4.15, 3.97, 26.26], [5.43, 1.62, 26.42], [4.12, 2.62, 27.53], [4.16, 1.34, 29.11], [3.12, 3.85, 28.66], [1.48, 1.11, 29.42], [0.14, 3.43, 28.48], [2.89, 0.09, 30.01], [4.72, 4.03, 31.09], [2.19, 5.08, 30.76], [0.58, 6.25, 7.73], [1.88, 8.52, 8.08], [1.43, 7.09, 9.14], [1.21, 5.42, 10.24], [-0.12, 7.81, 9.81], [3.96, 5.4, 10.4], [2.54, 7.85, 10.59], [5.34, 4.82, 11.49], [3.98, 8.85, 12.6], [-0.1, 6.42, 12.42], [2.66, 6.38, 12.75], [1.22, 8.84, 12.74], [2.6, 4.88, 13.81], [5.26, 7.98, 14.87], [1.23, 5.55, 14.87], [2.55, 7.95, 15.03], [3.94, 5.58, 15.03], [3.91, 7.28, 16.09], [-0.09, 6.44, 17.15], [3.99, 8.8, 17.15], [1.24, 8.8, 17.3], [2.66, 6.44, 17.3], [1.17, 7.28, 18.36], [1.2, 5.58, 19.42], [5.29, 7.95, 19.42], [3.97, 5.55, 19.58], [2.52, 7.98, 19.58], [5.34, 4.88, 20.64], [3.97, 8.84, 21.7], [-0.07, 6.39, 21.7], [2.67, 6.39, 21.85], [1.23, 8.84, 21.85], [2.6, 4.88, 22.91], [5.26, 7.98, 23.97], [1.23, 5.55, 23.97], [2.55, 7.95, 24.13], [3.94, 5.58, 24.13], [3.91, 7.31, 25.19], [-0.13, 6.62, 26.44], [4.0, 8.88, 26.16], [1.27, 9.01, 26.13], [2.61, 6.59, 26.45], [1.2, 7.69, 27.42], [0.98, 6.24, 28.77], [-0.06, 8.65, 28.37], [3.75, 6.71, 29.2], [2.63, 8.71, 28.28], [4.74, 5.2, 28.8], [4.44, 8.72, 30.99], [1.61, 8.37, 30.75], [4.14, 6.63, 52.72], [3.55, 2.32, 51.48], [2.04, 6.59, 50.9], [4.09, 3.42, 50.43], [0.91, 4.52, 49.73], [1.48, 6.01, 49.5], [5.2, 3.55, 49.25], [0.26, 6.91, 48.95], [2.71, 5.99, 48.45], [4.49, 4.09, 47.92], [3.33, 5.03, 47.3], [2.13, 4.13, 46.72], [3.97, 5.93, 46.14], [0.86, 6.91, 45.54], [1.55, 3.58, 45.32], [5.15, 5.96, 45.03], [0.32, 4.5, 44.79], [2.77, 3.56, 44.24], [4.49, 6.49, 43.66], [3.4, 2.62, 43.09], [2.09, 6.52, 42.51], [4.02, 3.53, 41.93], [0.91, 4.51, 41.33], [1.5, 5.99, 41.11], [5.2, 3.55, 40.82], [0.27, 6.91, 40.58], [2.71, 5.97, 40.03], [4.54, 4.09, 39.45], [3.34, 5.02, 38.88], [2.14, 4.11, 38.3], [3.97, 5.93, 37.71], [0.86, 6.91, 37.12], [1.55, 3.58, 36.89], [5.15, 5.96, 36.61], [0.32, 4.51, 36.38], [2.75, 3.53, 35.8], [4.49, 6.51, 35.24], [3.36, 2.55, 34.66], [2.03, 6.48, 34.22], [3.94, 3.43, 33.44], [0.84, 4.42, 33.12], [1.38, 5.9, 32.87], [5.21, 3.45, 32.47], [0.16, 6.79, 32.29], [2.71, 5.87, 31.85], [4.24, 1.82, 52.72], [3.44, 7.13, 51.48], [2.15, 1.78, 50.9], [3.99, 8.23, 50.43], [0.8, 9.33, 49.73], [1.59, 1.2, 49.5], [5.1, 8.36, 49.25], [0.37, 2.1, 48.95], [2.82, 1.18, 48.45], [4.39, 8.9, 47.92], [3.43, 0.23, 47.3], [2.02, 8.93, 46.72], [4.08, 1.13, 46.14], [0.96, 2.1, 45.54], [1.45, 8.39, 45.32], [5.25, 1.15, 45.03], [0.22, 9.31, 44.79], [2.66, 8.37, 44.24], [4.59, 1.69, 43.66], [3.29, 7.43, 43.09], [2.2, 1.71, 42.51], [3.92, 8.34, 41.93], [0.81, 9.31, 41.33], [1.6, 1.18, 41.11], [5.1, 8.36, 40.82], [0.38, 2.1, 40.58], [2.82, 1.16, 40.03], [4.44, 8.9, 39.45], [3.45, 0.22, 38.88], [2.04, 8.92, 38.3], [4.08, 1.13, 37.71], [0.96, 2.1, 37.12], [1.45, 8.39, 36.89], [5.25, 1.15, 36.61], [0.22, 9.3, 36.38], [2.67, 8.39, 35.83], [4.59, 1.68, 35.24], [3.26, 7.42, 34.69], [2.19, 1.58, 34.12], [3.78, 8.27, 33.42], [0.66, 9.27, 32.99], [1.6, 1.07, 32.7], [5.04, 8.27, 32.42], [0.41, 2.03, 32.19], [2.89, 1.03, 31.7]], "largest_force_eV_per_A": 0.026}, "notes_on_the_results": {"warnings": ["Alone, the slab of PdF₄ has states deep in its gap, as a face that isn't fully reconstructed does. Its bare levels, the dipole and the work may therefore be far from a real surface's, and so may the line-up where the crystals hardly bond.", "The slab of SiO₂ carries a field, by which its levels are put 0.28 eV higher at the interface than in its middle. The values are less sure for that.", "The joined cell has rearranged, moving an atom of F in PdF₄ by 4.3 Å, and another search could end elsewhere.", "The crystals have begun to react or mix, and the values include that. These atoms have lost at least half of their shortest bonds to their own crystal, and are bonded to the other: 1 F of PdF₄ (from Pd to Si).", "Alone, the slab of PdF₄ has rearranged, moving an atom of F by 2.9 Å. Its bare levels are that slab's, and the work is measured against it.", "The calculated cell of PdF₄ differs in shape from its measured one by over 5%, so the fit and the strains may not be the real crystal's.", "Alone, the slab of SiO₂ has rearranged, moving an atom of O by 2.3 Å. Its bare levels are that slab's, and the work is measured against it.", "The joined cell is the search's own, and wasn't started again from the lower bare film, so it may not be the lowest. A lower one would have a higher work, and could have another line-up and dipole.", "The comparison with measurements had each search's own bare slabs and joined cell, so it doesn't test a work that is found this way."], "why_null": "Values of bare_ionisation_energy_eV, bare_electron_affinity_eV, interface_dipole_eV and other_endings that aren't known to be sound are left out."}, "run_times": ["structure search with the learned potential PET-MAD and D3 (190 atoms): 805 s on 16 vCPUs (AMD EPYC).", "r²SCAN+rVV10 potentials and edges of a bulk crystal in our DFT code, 2 runs (9 to 10 atoms): 8 to 9 s each on 16 vCPUs (AMD EPYC).", "HSE06 band edges of a bulk crystal in our DFT code, 2 runs (9 to 10 atoms): 16 to 19 s each on 16 vCPUs (AMD EPYC, Intel Xeon).", "r²SCAN+rVV10 relaxation of a slab in our DFT code, 5 runs (90 to 190 atoms): 122 to 3,606 s each on 16 vCPUs (AMD EPYC, Intel Xeon).", "r²SCAN+rVV10 single point of a slab in our DFT code, 5 runs (90 to 190 atoms): 31 to 709 s each on 16 vCPUs (AMD EPYC, Intel Xeon).", "r²SCAN+rVV10 relaxation of the film that starts from the table's slab in our DFT code (90 atoms): 83 s on 16 vCPUs (Intel Xeon).", "r²SCAN+rVV10 single point of the film that starts from the table's slab in our DFT code (90 atoms): 31 s on 16 vCPUs (Intel Xeon).", "HSE06 band edges of PdF₄, at listed points and over the zone, in our DFT code (10 atoms): 19 s on 16 vCPUs (Intel Xeon).", "HSE06 band edges of SiO₂, at listed points and over the zone, in our DFT code (9 atoms): 8 s on 16 vCPUs (AMD EPYC)."]}